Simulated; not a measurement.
{"formula": "In3AsSe6", "space_group": "P-1", "property": "point defect", "of": {"defect": "As on In's site", "site": ["In", "2i", 0.347, 0.6409, 0.6429]}, "method": {"name": "r²SCAN+rVV10 supercell at one k-point, searched from several starting structures in PBEsol, corrected for its size, and set against HSE06's band edges", "program": "VASP 6.6.1, with our DFT code for the band edges and the permittivity, and pydefect 0.10.1 for the correction", "known_error": "This sort of defect wasn't checked systematically, but donors' levels deeper than 0.1 eV were 0.4 eV from measured ones on average, and anion vacancies' 0.6 eV; formation energies were 0.5 eV off for Schottky and Frenkel pairs, nearly all in halides, and a like calculation of neutral oxygen vacancies was 0.8 eV off."}, "notes": ["Charges from +2 to −2 were calculated, in a supercell of 60 atoms whose images lie 12.1 Å apart. There, at one mean-value k-point, away from Γ, VASP relaxed 20 defect structures with PBEsol, and then, with r²SCAN+rVV10, the best at each charge that the defect held. A relaxation stops, often at its first step in the second functional, once it is predicted to gain under 4 meV more in the first or 8 meV in the second, and that gain is counted. One that runs out of steps may have up to 50 meV left. The size correction (after Kumagai and Oba) uses a static permittivity of 13.2 to 18.9 by axis. Of three sites it is on the one that is lowest at a charge of +2, by 0.08 and 0.10 eV in PBEsol. Its other charges were started only there, and on another site its levels may differ."], "caution": "Some of these results are doubtful; see the notes after them.", "structure": {"cell": {"a": 4.043, "b": 11.41, "c": 12.851, "alpha": 108.5, "beta": 92.4, "gamma": 102.27}, "sites": [["In", "2i", 0.0411, 0.1721, 0.1185], ["In", "2i", 0.2369, 0.6769, 0.2775], ["In", "2i", 0.347, 0.6409, 0.6429], ["As", "2i", 0.1261, 0.0899, 0.7663], ["Se", "2i", 0.0459, 0.192, 0.3383], ["Se", "2i", 0.2651, 0.5461, 0.4054], ["Se", "2i", 0.2572, 0.9506, 0.0939], ["Se", "2i", 0.2898, 0.3358, 0.8579], ["Se", "2i", 0.2704, 0.9144, 0.3806], ["Se", "2i", 0.3694, 0.6657, 0.8599]], "relaxed_in": "r²SCAN+rVV10", "starting_structure": "a calculated one from the Alexandria database"}, "values": {"host_band_gap_eV": 1.41, "stable_charges": [0], "transition_levels": [], "formation_energy_with_fermi_level_at_valence_band_top_eV": {"0": 0.17, "-1": 1.91, "-2": 3.54}, "formation_energy_with_fermi_level_in_mid_gap_eV": 0.17, "growth_for_these_energies": {"favours_the_defect": "most", "chemical_potentials_from_elements_at_0_K_eV": {"As": -0.34, "In": -1.69}, "in_equilibrium_with": ["the phases into which the crystal would decompose, in its place", "solid As₂Se₃ from the Materials Project", "solid In₂Se₃ (structure by analogy)"]}}, "ground_state": {"method": "r²SCAN+rVV10", "program": "our DFT code", "energy_above_hull_meV_per_atom": 35, "magnetic_order": "none"}, "notes_on_the_results": {"notes": ["Aligned by the mean electrostatic potential, HSE06's valence-band top lies 0.20 eV below r²SCAN+rVV10's, and its conduction-band bottom 0.18 eV above r²SCAN+rVV10's, whose gap is 1.04 eV with the supercell's settings. Unless it is said below, a deep level stays put while those edges move, so its depth changes by that edge's shift.", "The defect is neutral at every Fermi level, with no level in the gap. No negative state was found to be stable in the gap (though the crossing (0/−1) lies only 0.32 eV inside the conduction band).", "At a charge of 0, it has 6 Se at 2.54 to 2.98 Å, where In had 6 Se at 2.69 to 2.87 Å.", "At a charge of −2 it or the atoms near it can rearrange, but the best such structure that was found misses being stable by 0.54 eV where it comes nearest: it has 6 Se at 2.56 to 2.94 Å, where In had 6 Se at 2.69 to 2.87 Å.", "These energies put the crystal 35 meV per atom above its competing phases of other formulas, so it is taken as level with them, which narrows the chemical potentials' range or fixes them.", "At a charge of −1, where it isn't stable, the last carriers may be the band's own, which only so small a cell holds near the defect. Only the nearest neighbours are listed, so longer bonds may be left out.", "The remaining notes are on the crystal's structure and ground state.", "The crystal's relaxation moved far from the starting structure.", "The crystal's strongest bonds, judged by their lengths, formed layers before its relaxation, and now form a three-dimensional network.", "At its size, the gap in r²SCAN+rVV10 is typically 20 to 40% too narrow, by our tests, and can be under half the real one."]}, "run_times": {"this_property": ["Our DFT code, r²SCAN single point, 2 runs (20 atoms): 23 s (20 k-points) and 40 s (90 k-points) on 4 vCPUs.", "Our DFT code, r²SCAN single point with band energies, 3 runs (20 atoms, 20 k-points): from 16 s (bands at 30 k-points) to 25 s (bands at 75 k-points) on 16 vCPUs, summing to 66 s.", "Our DFT code, r²SCAN single point with band energies, 2 runs (20 atoms): 33 s (48 k-points, bands at 4 k-points) and 1.9 min (20 k-points, bands at 61 k-points) on 4 vCPUs.", "Our DFT code, HSE06 single point with band energies (20 atoms, 24 k-points, bands at 6 k-points): 3.7 min on 32 vCPUs (AMD EPYC).", "Our DFT code, r²SCAN DFPT Γ-point phonons, permittivity and Born charges with their ground state (20 atoms, 32 k-points, further k-points of its own for the field's response): 5.3 min on 16 vCPUs (Intel Xeon).", "pydefect, finite-size charge corrections, 17 runs: 2 to 3 s each on 4 vCPUs, summing to 47 s.", "Its runs, timed or not, include those on the perfect crystal, and any on an element, but not those behind its hull of competing phases."]}}